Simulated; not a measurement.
{"formula": "Tl3CeU2Te6", "space_group": "C2/m", "property": "band gap", "method": {"name": "HSE06, without phonons or spin–orbit coupling", "program": "dft", "known_error": "We have no test on such magnets, and in our tests on four magnetic dioxides of actinides HSE06 missed the measured gap by 0.3 eV on average."}, "notes": ["Whether the gap is direct is judged in the zone of the magnetic cell, which is twice as large as the crystal's primitive cell and folds its bands.", "Spin–orbit coupling, which is left out, splits a partly filled f shell, and may change this gap markedly.", "The remaining notes are on the crystal's structure and ground state.", "r²SCAN leaves the 4f electron of trivalent Ce at the Fermi level, which can make an insulator a metal. A partly filled 4f shell has several states in r²SCAN, and a calculation can end in one that is up to 0.1 eV per atom above the lowest.", "A partly filled 5f shell has several states in r²SCAN, and a calculation can end in one that is up to 0.1 eV per atom above the lowest, with another gap and another ranking of the magnetic orders.", "The ground state's moments on uranium are the spins alone, without the orbital moments that spin–orbit coupling brings. The real moments on uranium, and their order, may be quite different, or they may vanish.", "r²SCAN+rVV10 can choose the wrong magnetic order, or give one to a crystal that really has none."], "caution": "The crystal's structure or ground state is in some doubt; see the notes after the results.", "structure": {"cell": {"a": 7.864, "b": 13.623, "c": 8.504, "beta": 107.96}, "sites": [["Tl", "2a", 0, 0, 0], ["Tl", "4g", 0, 0.3339, 0], ["Ce", "2d", 0, 0.5, 0.5], ["U", "4h", 0, 0.167, 0.5], ["Te", "4i", 0.2374, 0, 0.7215], ["Te", "8j", 0.2424, 0.3319, 0.7228]], "relaxed_in": "r²SCAN+rVV10", "starting_structure": "a calculated one from the Alexandria database"}, "values": {"band_gap_eV": 1.38, "gap_type": "direct", "least_direct_gap_eV": 1.38, "band_gap_with_spin_orbit_eV": null}, "ground_state": {"method": "r²SCAN+rVV10", "program": "dft", "energy_above_hull_meV_per_atom": 1, "band_gap_eV": 0.63, "band_gap_with_spin_orbit_eV": 0.5, "magnetic_order": "antiferromagnetic"}, "notes_on_the_results": {"notes": ["HSE06 with spin–orbit coupling isn't set up here for magnets. The change that the coupling makes in r²SCAN+rVV10 would leave a gap of 1.25 eV, but what it does to this partly filled shell there needn't hold in HSE06.", "The remaining notes are on the crystal's structure and ground state.", "The ground state's band edges weren't searched for again with spin–orbit coupling, so its gap with that may be too wide."]}, "run_times": {"this_property": ["HSE06 single point with band energies, with its SCF unconverged, 2 runs (24 atoms, 8 k-points, bands at 6 k-points, spin-polarised): 4.6 to 7.5 min each on 32 vCPUs (Intel Xeon).", "PBEsol+U single point (24 atoms, 4 k-points, spin-polarised): 8.7 min on 16 vCPUs (Intel Xeon).", "PBEsol+U single point (24 atoms, 4 k-points, spin-polarised): 74 s on 4 vCPUs (Intel Xeon).", "PBEsol+U search for the lowest filling of the orbitals (24 atoms, 4 k-points, spin-polarised, light settings): 21 min on 4 vCPUs (Intel Xeon).", "HSE06 single point with band energies (24 atoms, 8 k-points, bands at 6 k-points, spin-polarised): 39 min on 32 vCPUs (Intel Xeon).", "Together these used 31 vCPU-hours."]}}